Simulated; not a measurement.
{"formula": "LaScTe2", "space_group": "R3m", "property": "Bader charges", "method": {"name": "r²SCAN+rVV10, with Bader's analysis of the density", "program": "our DFT code", "known_error": "In our tests on over 100 crystals, our DFT code's and VASP's mean charges of an element differed by 0.01 e in the median, and by about 0.3 e at most, in perchlorates, where our DFT code's match a calculation with all the electrons."}, "notes": ["Sites are numbered by element in the order of the structure's list, and are given only where an element's atoms differ by 0.05 e or more.", "A Bader charge is not an oxidation state: in a salt it's usually smaller, and in an alloy it also counts how the atoms share the space.", "Our own script averages the atoms' charges, and gives any maximum of the density on a bond between two like atoms of a non-metal or metalloid to those atoms.", "Electrons between the atoms, as in an electride, count as an atom's unless the density has a maximum there.", "The values leave out spin–orbit coupling."], "caution": "The crystal's structure or ground state is in some doubt; see the notes after the results.", "values": {"mean_charges_e": {"La": 1.24, "Sc": 1.56, "Te": -1.4}, "charges_of_unlike_sites_e": {"Te1": -1.45, "Te2": -1.35}, "mean_basin_volumes_Å3": {"La": 27.1, "Sc": 12.5, "Te": 38.8}}, "structure": {"cell": {"a": 4.231, "c": 22.678}, "sites": [["La", "3a", 0, 0, 0], ["Sc", "3a", 0, 0, 0.1733], ["Te", "3a", 0, 0, 0.5751], ["Te", "3a", 0, 0, 0.7633]], "relaxed_in": "r²SCAN+rVV10", "starting_structure": "a calculated one from the Alexandria database"}, "ground_state": {"method": "r²SCAN+rVV10", "program": "our DFT code", "energy_above_hull_meV_per_atom": 38, "magnetic_order": "antiferromagnetic", "kind_of_order_is_decided_in_this_method": false}, "notes_on_the_results": {"notes": ["The remaining notes are on the crystal's structure and ground state.", "The magnetic order is undecided, since the lowest states are too close to rank with confidence. Only some starts reach its moments, and DFT often gives such a metal moments that the real one lacks, so this one's may not be real."]}, "run_times": {"this_property": ["Our DFT code, r²SCAN+rVV10 single point with Bader charges, 2 runs (8 atoms, 1,024 k-points, spin-polarised): 1.8 to 2.8 min each on 16 vCPUs (AMD EPYC)."]}}